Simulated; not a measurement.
{"formula": "Gd5Au2Sb", "space_group": "I4/mcm", "property": "Bader charges", "method": {"name": "r²SCAN, with Bader's analysis of the density", "program": "our DFT code", "known_error": "In our tests on over 100 crystals, our DFT code's and VASP's mean charges of an element differed by 0.01 e in the median, and by about 0.3 e at most, in perchlorates, where our DFT code's match a calculation with all the electrons."}, "notes": ["Sites are numbered by element in the order of the structure's list, and are given only where an element's atoms differ by 0.05 e or more.", "A Bader charge is not an oxidation state: in a salt it's usually smaller, and in an alloy it also counts how the atoms share the space.", "Our own script averages the atoms' charges, and gives any maximum of the density on a bond between two like atoms of a non-metal or metalloid to those atoms.", "Electrons between the atoms, as in an electride, count as an atom's unless the density has a maximum there.", "The values leave out spin–orbit coupling.", "The remaining notes are on the crystal's structure and ground state.", "r²SCAN can choose the wrong magnetic order in a metal."], "values": {"mean_charges_e": {"Gd": 1.19, "Au": -1.96, "Sb": -2.04}, "charges_of_unlike_sites_e": {"Gd1": 1.26, "Gd2": 1.17}, "mean_basin_volumes_Å3": {"Gd": 22.4, "Au": 32.3, "Sb": 41.7}}, "structure": {"cell": {"a": 7.901, "c": 13.987}, "sites": [["Gd", "4c", 0, 0, 0], ["Gd", "16l", 0.1624, 0.6624, 0.1447], ["Au", "8h", 0.3691, 0.8691, 0], ["Sb", "4a", 0, 0, 0.25]], "relaxed_in": "r²SCAN", "starting_structure": "a calculated one from the Open Quantum Materials Database"}, "ground_state": {"method": "r²SCAN", "program": "our DFT code", "energy_above_hull_meV_per_atom": 12, "magnetic_order": "ferromagnetic"}, "run_times": {"this_property": ["Our DFT code, r²SCAN single point with Bader charges (16 atoms, 200 k-points, spin-polarised): 2.0 min on 16 vCPUs (AMD EPYC)."]}}